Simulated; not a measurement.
{"formula": "CoIr3", "space_group": "C2/m", "property": "surface energy and work function", "of": {"face": "(0 0 1)", "terminations": ["Co, with Ir at 1.12 Å beneath it as cut", "Ir, with Ir at 1.15 Å and Ir at 2.30 Å beneath it as cut"]}, "method": {"name": "r²SCAN on a slab", "program": "dft", "known_error": "In our r²SCAN tests on four faces of Fe and Ni, work functions were 0.25 to 1.0 eV too low, and Fe's mean surface energy matched measurement; other magnets' are untested."}, "notes": ["The slab was started in the crystal's magnetic order, and no other was tried at the face.", "The surface stress is rough: in our test on one face of a metal, it went from 0.8 to 1.9 N/m with the mesh and the thickness.", "The moments are sizes, for each element's outermost atoms, however deep those lie. Each is within a sphere whose radius is about 0.4 of its atom's shortest bond, so a change in that bond at the face changes the value by that alone.", "The cut breaks 42.0 Co–Ir (2.66 to 2.68 Å) and 16.8 Ir–Ir (2.64 to 2.66 Å) bonds per nm², for the two new faces together.", "The slab's two sides differ, so its energy and stress are their means, and any pair of numbers is in the order of the terminations.", "The slab is bare and stoichiometric. A learned potential (PET-OMat) chose its cut and starting positions, from which r²SCAN relaxed it, with its middle held. A reconstruction may have been missed, and no other thickness was tried.", "The values leave out spin–orbit coupling.", "The remaining notes are on the crystal's structure and ground state.", "r²SCAN puts the magnetic metals Cr, Fe and Co too low in energy beside many of their compounds, so one that has been made can seem unstable, most of all where that element is among its competing phases.", "r²SCAN can give a metal moments that are too large, or that the real one lacks, and can choose the wrong order."], "structure": {"cell": {"a": 8.836, "b": 2.693, "c": 4.62, "beta": 100.29}, "sites": [["Co", "2a", 0, 0, 0], ["Ir", "2d", 0, 0.5, 0.5], ["Ir", "4i", 0.2507, 0, 0.7532]], "relaxed_in": "r²SCAN", "starting_structure": "a calculated one from the Alexandria database", "slab": {"atoms": 48, "thickness_A": 13.6, "surface_cell": {"a": 2.69, "b": 17.67, "gamma": 90.0}}}, "values": {"mean_surface_energy_J_per_m2": 2.93, "work_function_eV": [4.44, 5.14], "mean_tensile_surface_stress_averaged_over_directions_N_per_m": 1.6, "outer_atoms_move_out_from_slab_middle_A": [{"Co": -0.19}, {"Ir": -0.11}], "moment_within_spheres_of_topmost_atoms_μB": [{"Co": 2.22}, {"Co": 2.05}], "their_moment_within_spheres_in_the_crystal_μB": [{"Co": 1.96}, {"Co": 1.96}]}, "ground_state": {"method": "r²SCAN", "program": "dft", "energy_above_hull_meV_per_atom": 4, "magnetic_order": "antiferromagnetic"}, "notes_on_the_results": {"notes": ["Another cut of this face gives 2.94 J/m²."]}, "run_times": {"this_property": ["The learned potential PET-OMat, first guess at the structure, which DFT may not use (16 atoms): 10 s on 4 vCPUs (AMD EPYC).", "The learned potential PET-OMat, screening and relaxations of candidate slabs, 3 runs (at most 96 atoms): from 24 s (1 face) to 2.2 min (13 faces) on 16 vCPUs, summing to 3.5 min.", "r²SCAN relaxation in a fixed cell, 4 runs (spin-polarised, cell with vacuum): from 81 s (32 atoms, 56 k-points, 4 steps) to 5.5 min (80 atoms, 16 k-points, 6 steps) on 16 vCPUs, summing to 12 min.", "r²SCAN single point, 7 runs (spin-polarised): from 53 s (16 atoms, 1,260 k-points) to 9.6 min (80 atoms, 36 k-points, cell with vacuum) on 16 vCPUs, summing to 26 min.", "Together these used 11 vCPU-hours.", "These runs were for 4 cuts of its faces together."]}}